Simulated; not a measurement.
{"formula": "NbFeSb", "space_group": "F-43m", "property": "sound speeds, the Debye temperature, and rough estimates of the thermal conductivity", "method": {"name": "Christoffel's equation for sound, starting from the crystal as relaxed in rVV10", "program": "VASP 6.6.1", "run_in": "rVV10", "by_quantity": ["Debye temperature, longitudinal speed of sound, transverse speed of sound: rVV10, from the elastic constants"], "in_general": "The elastic constants, from strained cells in the ground state's own method, give the speeds and the Debye temperature. Cahill's model gives the conductivity of a glass, and Slack's formula a rough one for the crystal, with no scattering calculated and the anharmonicity guessed from Poisson's ratio. In our test on 51 measured crystals, with r²SCAN's elastic constants, Slack's was typically off by a factor of 2.6, either way. The ground state's own program gives the stresses. Our own scripts fit the elastic constants to them, and apply the published formulas."}, "structure": {"cell": {"a": 6.005}, "sites": [["Nb", "4a", 0, 0, 0], ["Fe", "4c", 0.25, 0.25, 0.25], ["Sb", "4b", 0.5, 0.5, 0.5]], "relaxed_in": "rVV10", "starting_structure": "a calculated one from the Materials Project"}, "values": {"longitudinal_sound_speed_of_a_polycrystal_in_km/s": 5.61, "shear_sound_speed_of_a_polycrystal_in_km/s": 3.04, "Debye_mean_of_the_sound_speeds_in_km/s": 3.38, "highest_sound_speed_in_any_direction_in_km/s": 5.96, "lowest_sound_speed_in_any_direction_in_km/s": 2.76, "acoustic_impedance_of_a_polycrystal_in_MRayl": 46.5, "Debye_temperature_from_the_elastic_constants_in_K": 383, "least_lattice_thermal_conductivity_at_300_K_by_Cahill's_model_in_W/(m_K)": 0.85, "lattice_thermal_conductivity_at_300_K_by_Slack's_formula_in_W/(m_K)": 22.4}, "notes_on_the_results": {"notes": ["Sound, from the elastic constants by VASP's rVV10: in a polycrystal 5.61 km/s lengthwise and 3.04 in shear, from a bulk modulus of 159 GPa, a shear modulus of 76.7 GPa and a density of 8.30 g/cm³. Its acoustic impedance is 46.5 MRayl.", "The three waves' speeds in km/s are 5.96, 2.76 and 2.76 along a. Over all directions they range from 2.76 to 5.96.", "Debye temperature: 383 K, from a mean speed of 3.38 km/s, which is over the single crystal's directions and weights the slowest waves most.", "Cahill's model gives 0.85 W/(m K) at 300 K for the conductivity that its lattice would have as a glass, which is roughly the least that it could have.", "Slack's formula gives 22 W/(m K) at 300 K, for 3 atoms in the primitive cell and a Grüneisen parameter of 1.72, which is only guessed from Poisson's ratio, 0.29. No scattering of phonons was calculated."]}, "run_times": {"this_calculation": ["The learned potential PET-OMat, finite-difference Hessian to precondition DFT's relaxation, 2 runs (3 atoms): 10 s each on 4 vCPUs (AMD EPYC).", "VASP, rVV10 relaxation in a fixed cell for the elastic constants, 2 runs (3 atoms, 1,024 k-points, 2 steps): 1.9 to 2.2 min each on 16 vCPUs.", "Together these used 67 vCPU-minutes."]}}